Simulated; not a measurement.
{"formula": "Zr3Ni12Al", "space_group": "P4/mmm", "property": "electric field gradients and quadrupole couplings", "method": {"name": "r²SCAN", "program": "our DFT code", "known_error": "In our tests on 74 crystals, none a known magnet or with a U, 83 quadrupole couplings lay typically 10% from the measured ones, but small ones can be far off, and in four salts with nearly degenerate d orbitals Fe's Mössbauer splittings were mostly 1.6 to 3 times too large."}, "notes": ["The gradients are for atoms at rest. Vzz is the tensor's principal value of largest size. A coupling is the size of eQVzz/h, for the isotope's tabulated quadrupole moment Q (Stone, IAEA, INDC(NDS)-0833, 2021). A site's number counts its element's sites in the structure's order.", "The gradients are those of the magnetic state, whose order, uneven filling of the orbitals or slight distortion can give a site a gradient or an asymmetry that the structure's symmetry forbids. Where it makes a site's atoms differ, the largest is given. An NQR line leaves out the hyperfine field of that order, which would split it."], "caution": "Some of these results are doubtful; see the notes after them.", "structure": {"cell": {"a": 3.689, "c": 14.5}, "sites": [["Zr", "1a", 0, 0, 0], ["Zr", "2g", 0, 0, 0.2595], ["Ni", "1c", 0.5, 0.5, 0], ["Ni", "1d", 0.5, 0.5, 0.5], ["Ni", "2h", 0.5, 0.5, 0.2562], ["Ni", "4i", 0, 0.5, 0.1284], ["Ni", "4i", 0, 0.5, 0.3861], ["Al", "1b", 0, 0, 0.5]], "relaxed_in": "r²SCAN", "starting_structure": "a calculated one from the Alexandria database"}, "values": {"sites": {"Zr1": {"Vzz_1e21_V_per_m2": 0.34, "asymmetry": 0.0, "isotope": "91Zr", "quadrupole_coupling_size_MHz": 1.46, "highest_NQR_line_MHz": 0.437}, "Zr2": {"Vzz_1e21_V_per_m2": 0.68, "asymmetry": 0.0, "isotope": "91Zr", "quadrupole_coupling_size_MHz": 2.91, "highest_NQR_line_MHz": 0.874}, "Ni1": {"Vzz_1e21_V_per_m2": -4.04, "asymmetry": 0.0, "isotope": "61Ni", "quadrupole_coupling_size_MHz": 15.8, "highest_NQR_line_MHz": 7.92}, "Ni2": {"Vzz_1e21_V_per_m2": -2.28, "asymmetry": 0.0, "isotope": "61Ni", "quadrupole_coupling_size_MHz": 8.91, "highest_NQR_line_MHz": 4.46}, "Ni3": {"Vzz_1e21_V_per_m2": -3.93, "asymmetry": 0.0, "isotope": "61Ni", "quadrupole_coupling_size_MHz": 15.4, "highest_NQR_line_MHz": 7.69}, "Ni4": {"Vzz_1e21_V_per_m2": -3.53, "asymmetry": 0.11, "isotope": "61Ni", "quadrupole_coupling_size_MHz": 13.8, "highest_NQR_line_MHz": 6.92}, "Ni5": {"Vzz_1e21_V_per_m2": -3.14, "asymmetry": 0.16, "isotope": "61Ni", "quadrupole_coupling_size_MHz": 12.3, "highest_NQR_line_MHz": 6.18}, "Al": {"Vzz_1e21_V_per_m2": -0.25, "asymmetry": 0.0, "Vzz_axis": "along c", "isotope": "27Al", "quadrupole_coupling_size_MHz": 0.903, "highest_NQR_line_MHz": 0.271}}}, "ground_state": {"method": "r²SCAN", "program": "our DFT code", "energy_above_hull_meV_per_atom": 20, "magnetic_order": "ferromagnetic", "kind_of_order_is_decided_in_this_method": false}, "notes_on_the_results": {"notes": ["By Löwdin's projections, Al's p orbital along the axis of Vzz holds 0.88 electrons, and the two across it 0.85 each on average. These counts move charge from anions to cations, so they compare only between sites with like neighbours, and to about 0.03 electron. In our tests an imbalance of under 0.2 electron followed the gradient poorly.", "The gradient at Ni1, Ni2, Ni3, Ni4 and Ni5 is less sure than the known error says. In our repeats of gradients over 0.3 × 10²¹ V/m² that passed our other checks, our DFT code's and VASP's sizes differed by over a quarter at 17 of 48 sites of Ni and 12 of 44 of Ir, against 4% of all others.", "At Zr1, Zr2, Ni1, Ni2, Ni3, Ni4 and Ni5, a coarser mesh of k-points may change the gradient by up to a quarter, or by 0.04 × 10²¹ V/m² where it is small.", "The remaining notes are on the crystal's structure and ground state.", "The magnetic order is undecided, since the lowest states are too close to rank with confidence. DFT often gives a metal weak moments that the real one lacks, so this one's may not be real."]}, "run_times": {"this_property": ["Our DFT code, r²SCAN single point with electric field gradients, 2 runs (16 atoms, spin-polarised): 1.7 min (484 k-points) and 1.7 min (864 k-points) on 16 vCPUs (Intel Xeon).", "Our DFT code, r²SCAN single point (16 atoms, 1,176 k-points, spin-polarised): 3.2 min on 16 vCPUs (Intel Xeon).", "Together these used 1.8 vCPU-hours."]}}